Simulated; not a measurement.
{"formula": "Ca2Rh5ZnSi2", "space_group": "P4/mbm", "property": "optical response and colour of a metal", "method": {"name": "r²SCAN", "program": "dft", "known_error": "In our tests on 21 metals, its reflectance near 633 nm missed the measured one by 4 percentage points in the median, but by 19 to 28 in copper, TiN and AuAl₂, and in an earlier test by 38 in VN."}, "notes": ["The spectrum is that of independent particles, without local fields or spin–orbit coupling. The free electrons' damping isn't calculated, but taken as 0.1 eV. The transitions between bands are smeared by 0.1 eV, and their lifetimes, which would smooth peaks and dips, are left out.", "A reflectance is a flat surface's at normal incidence, and the colour is that of its mirror reflection in daylight. They and ε are means over polarisations. The film is free-standing and has that mean ε, and the sunlight is AM1.5G. The sphere is far smaller than the wavelength, and a value for a range is a mean over photon energy. The dip is the lowest clear local minimum from 390 to 750 nm, and its place is only rough.", "The lowest plasmon is taken as the first energy at which ε₁ rises through zero with an ε₂ under 2, or under 5 if that zero is sharp. The strongest peak of energy loss can lie far higher. Over 8 eV ε₁ often grazes zero, so the plasmon can be many eV wide, and another zero could have counted. Its energy hasn't been tested against measurement."], "values": {"unscreened_plasma_energy_of_free_electrons_eV": 2.92, "least_unscreened_plasma_energy_over_polarisations_eV": 2.57, "polarisation_of_plasmon_and_onset": "along c", "lowest_plasmon_eV": 13.02, "interband_onset_eV": null, "reflectance_percent": {"450 nm": 42, "550 nm": 56, "633 nm": 56, "650 nm": 55}, "permittivity_at_633_nm": {"ε1": 0.05, "ε2": 21}, "dip_in_reflectance": {"wavelength_nm": 730, "reflectance_percent": 50}, "interband_ε2": {"0.5 eV": 59, "0.75 eV": 39, "1 eV": 27, "1.25 eV": 25, "1.5 eV": 21, "2 eV": 21, "3 eV": 9.7, "5 eV": 8.2}, "colour_CIELAB": {"L*": 79, "a*": -1, "b*": 12, "C*": 12}, "sunlight_absorbed_by_an_opaque_piece_percent": 45, "daylight_through_a_10_nm_film_percent": 29, "width_of_hyperbolic_range_eV": 0.0, "absorption_of_a_small_sphere_in_water_um2_per_um3": {"400 to 700 nm": 20, "700 to 1350 nm": 6.2}, "mean_interband_ε2_from_800_to_2500_nm": 32}, "structure": {"cell": {"a": 9.965, "c": 3.168}, "sites": [["Ca", "4g", 0.1729, 0.6729, 0], ["Rh", "2c", 0, 0.5, 0.5], ["Rh", "8j", 0.0671, 0.208, 0.5], ["Zn", "2a", 0, 0, 0], ["Si", "4g", 0.3713, 0.8713, 0]], "relaxed_in": "r²SCAN", "starting_structure": "a calculated one from the Alexandria database"}, "ground_state": {"method": "r²SCAN", "program": "dft", "energy_above_hull_meV_per_atom": 17, "magnetic_order": "none"}, "notes_on_the_results": {"notes": ["The free electrons' plasma energy is 2.92 eV (2.6 across c and 3.5 along c). The plasmon is given for light polarised along c, where the crystal conducts best. That polarisation's ε₁ first rises through zero at 1.26 eV, but with an ε₂ of 19 that is too damped to count as a plasmon. The lowest zero that is sharp, or has little loss, is the plasmon at 13.02 eV.", "For light polarised along c, the ε₂ of the transitions between bands is already over 1 at 0.3 eV, the lowest energy that is looked at, so no onset is given. A clear window, in which it stays under 1 just above the plasmon, is looked for only where the plasmon lies under 5 eV.", "At 633 nm, by axis, ε is −3.9 + 19i across c and 8.0 + 23i along c. Depending on the polarisation, it reflects 57% across c and 52% along c, a contrast of 5 points.", "The absorption of a small sphere of it in water has no strong, clear peak between 0.5 and 5 eV, but rises to 48 μm² per μm³ by 5 eV. The sphere's plasmon needs ε₁ near −3.5 and a small ε₂.", "From 6.10 eV to 6.66 eV, ε₁ is negative for one polarisation and positive for another, and that is the widest of several such stretches. But to count as hyperbolic it has to be larger in size than ε₂ in both, and no such range is 0.05 eV wide. Within that stretch it comes nearest at 6.48 eV, where ε is −0.52 + 5.3i across c and 0.45 + 5.9i along c."]}, "run_times": {"this_property": ["r²SCAN single point with independent-particle optics (20 atoms, 180 k-points, 90-point k-mesh for the optics, 292 bands, k·p interpolation between the k-points): 6.8 min on 4 vCPUs (Intel Xeon)."]}}